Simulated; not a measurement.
{"material": "amorphous SiO₂/largely crystalline HfO₂ with an oxide layer of P, at 3.6×10¹⁴ cations/cm²", "family": "thinner and thicker dipole layers between amorphous silica and largely crystalline hafnia", "design": {"dopant": "P", "codopant": null, "share": 50, "cations": 4}, "added_cations_1e14_per_cm2": {"P": 3.63}, "method": "Learned potentials made this structure. NEP89 quenched the two films, and PET-MAD relaxed them, and then, with every mass set to 25 u, melted the middle of the stack at 5000 K, held it at 3200 K for 4.5 ps, cooled it to 1400 K in 9 ps and then to 100 K, and relaxed it. r²SCAN at 500 eV (PAW, Γ point, dipole correction) then relaxed it for up to 12 steps, towards 0.12 eV/Å. Atoms tagged 0 stayed where the potentials put them, and those tagged 2 moved as one body. The undoped stacks' and crystalline oxides' values were calculated beforehand in the DFT code, with the same PAW files. A threshold shift is the vacuum step of a blank, which is the same stack with a layer of HfO₂, less this stack's. In trials with P alone, at eight cations a cell, no chain of bonds joined the silica to the hafnia in 3 of 16 cells. The shift of such a cell is that of two separate faces with the oxide between them, and not of a bonded gate stack. The blank's layer has as many cations as this one. What HSE06 adds to the blank is taken from a blank with eight. No cell was tested for whether bonds still join the silica to the hafnia.", "check_against_measurements": "At this dose the method failed its check. With La, Al and Y, mean shifts from the blank were 0.165 V off, where predicting no shift gives 0.166, though the three came out in the measured order. From the stack with no layer, which wasn't the check's zero, they were 0.05 V off. The measured values were interpolated or scaled from other doses, and the other elements and quantities are unchecked at this one. No measured shift was compared for P.", "limits": "There is no silicon channel, gate metal or fixed charge, and the layer was put at the interface by hand. The potentials have no explicit long-range electrostatics. PET-MAD's energies favour large dipoles more than r²SCAN's do, so it probably exaggerates differences between layers. The slab's free faces can set its gap. The melt's height is fixed by an assumed volume for each oxide, which the added thickness mostly repeats.", "note": "This is one small glass. Its step scatters from glass to glass by 0.6 to 1.2 V, depending on the layer, so only the mean of many is a prediction. A state's shares are as the DFT code divides it among the atoms, and another division would give other shares.", "zero_of_the_shifts": "The blank only adds HfO₂ to HfO₂, which should shift nothing, yet its vacuum step lies 0.21 ± 0.05 V from that of the stack with no layer, for an unknown cause. So the zero of these shifts is unsure by about that much, and those from the blank were mostly more negative than the measured ones.", "threshold_shift_of_all_cells_V": {"mean": -0.43, "standard_error": 0.091, "cells": 123, "mean_from_the_stack_with_no_layer": -0.207}, "r2SCAN": {"vacuum_step_hafnia_less_silica_eV": -3.727, "slab_gap_eV": 0.343, "highest_filled_state_shares": {"O": 0.93, "Si": 0.07, "Hf": 0.0, "P": 0.0}, "lowest_empty_state_shares": {"O": 0.4, "Si": 0.0, "Hf": 0.6, "P": 0.0}, "threshold_shift_V": 2.089, "largest_force_left_eV_per_angstrom": 0.063, "dopants": {"P": {"effective_coordination_number": 3.96, "oxygen_bond_angstrom": 1.537, "share_of_its_oxygens_on_Si": 0.25, "share_of_its_oxygens_on_Hf": 0.75}}, "Si_O_Si_bridges": 45, "oxygens_on_one_Si": 6, "O_O_bonds": 0}, "HSE06_on_that_structure": {"vacuum_step_hafnia_less_silica_eV": -3.892, "slab_gap_eV": 1.35}, "structure_from_the_learned_potentials": {"cell_angstrom": [10.5, 10.5, 28.0], "elements": "O O Si O Si O Si O O O O Si O Si O O Si O O O O O O Si O O O O Si O O O Si Si Si O O Si O O Si O Si O O Si Si O O Si O Si Si O Si Si O O O O O O O O O O O Si O O Si Si O O Hf Hf O O O Hf Hf O O O O Hf Hf O Hf O Hf Hf O O O O O O O Hf Hf O O O O O O O O O Hf Hf O O O Hf Hf O O Hf O Hf O O O O Hf O Hf Hf O Hf Hf O O O O O Hf O Hf O O O P O O P O O O P O O O O O P", "tags": "00001100111011010101000000110000100001011011001110101111010001100100101011122122111212212221211121221111211112211212122221222111222112221212122111111111111111", "positions_angstrom": [[2.664, 7.051, 7.274], [5.564, 3.476, 7.745], [6.219, 0.589, 6.775], [2.446, 10.055, 8.685], [4.374, 4.268, 11.567], [6.428, 0.356, 10.428], [6.163, 3.412, 6.244], [1.375, 8.033, 5.241], [8.378, 9.394, 11.309], [6.752, 6.52, 9.813], [0.368, 7.314, 11.965], [8.824, 4.387, 7.062], [4.791, 5.848, 11.524], [6.528, 2.908, 13.518], [7.292, 1.156, 7.887], [0.827, 5.314, 10.505], [5.41, 6.345, 5.751], [4.146, 7.233, 9.53], [6.736, 7.254, 5.442], [0.265, 9.846, 10.146], [0.376, 8.959, 7.492], [8.032, 5.595, 7.742], [9.531, 3.603, 8.303], [0.558, 3.048, 8.325], [3.46, 4.846, 8.323], [6.916, 9.828, 6.04], [5.449, 3.723, 12.651], [7.099, 2.934, 10.001], [0.179, 8.973, 5.894], [4.008, 6.889, 5.057], [3.392, 2.081, 8.345], [5.607, 4.732, 5.427], [1.26, 3.9, 11.152], [7.649, 8.38, 6.232], [3.836, 6.4, 8.2], [9.908, 4.815, 5.922], [5.872, 1.86, 5.778], [9.507, 0.022, 10.879], [5.21, 6.528, 7.35], [1.356, 7.696, 9.554], [9.63, 2.33, 12.9], [7.77, 8.082, 7.843], [5.389, 6.985, 10.544], [9.343, 6.902, 9.721], [9.162, 8.438, 5.595], [3.307, 0.58, 7.723], [7.985, 6.79, 8.811], [9.894, 0.904, 12.194], [0.131, 3.426, 12.238], [0.934, 4.253, 5.816], [2.741, 4.057, 11.858], [4.21, 3.451, 8.609], [7.355, 1.47, 9.512], [5.654, 1.507, 13.682], [1.11, 9.18, 8.922], [6.769, 9.644, 11.433], [0.987, 2.714, 5.195], [4.548, 3.486, 10.182], [1.383, 4.032, 7.346], [1.86, 5.415, 5.183], [4.829, 0.07, 7.471], [1.171, 2.927, 9.833], [8.9, 1.025, 9.803], [2.594, 0.757, 6.268], [7.766, 3.491, 6.263], [8.035, 2.691, 12.903], [0.278, 0.039, 5.387], [2.464, 6.873, 5.654], [5.778, 8.388, 11.237], [0.528, 1.597, 7.576], [0.31, 6.814, 10.397], [1.073, 1.298, 6.046], [4.84, 6.494, 15.667], [4.67, 6.927, 19.314], [7.669, 4.706, 19.207], [2.45, 8.767, 22.522], [0.98, 8.77, 21.129], [2.618, 5.703, 16.751], [8.951, 8.778, 20.922], [2.452, 1.765, 22.522], [0.712, 8.822, 18.404], [10.223, 10.477, 19.308], [7.776, 7.481, 15.657], [1.305, 0.018, 22.943], [4.66, 1.745, 17.359], [2.451, 5.263, 22.52], [10.368, 3.516, 21.407], [2.763, 3.507, 18.921], [7.705, 5.268, 22.506], [3.749, 7.015, 22.892], [5.114, 7.017, 21.417], [3.301, 1.578, 18.858], [3.748, 0.016, 22.897], [10.104, 7.404, 19.345], [4.189, 3.997, 15.52], [0.966, 8.645, 16.375], [8.951, 1.767, 20.924], [9.335, 0.035, 15.411], [0.983, 5.265, 21.124], [5.112, 0.017, 21.419], [3.147, 5.536, 18.859], [6.17, 8.656, 17.842], [2.313, 10.303, 18.724], [7.402, 6.712, 18.882], [3.697, 8.771, 20.936], [7.358, 1.89, 17.352], [4.763, 5.056, 17.598], [6.071, 3.566, 19.264], [4.848, 0.06, 19.258], [6.226, 8.768, 21.123], [5.115, 3.516, 21.416], [2.515, 9.415, 15.231], [9.282, 3.457, 19.138], [6.229, 1.765, 21.13], [7.314, 4.886, 17.202], [10.37, 7.017, 21.405], [8.174, 8.541, 19.058], [9.002, 7.02, 22.875], [6.558, 0.015, 22.941], [7.704, 8.768, 22.508], [8.954, 5.269, 20.922], [6.51, 6.803, 16.903], [1.304, 3.517, 22.943], [9.0, 0.02, 22.885], [3.701, 1.764, 20.936], [6.54, 9.847, 13.086], [3.91, 8.732, 18.704], [9.255, 8.836, 17.473], [7.706, 1.766, 22.512], [10.366, 0.02, 21.409], [3.749, 3.512, 22.892], [6.132, 0.236, 17.54], [9.011, 1.529, 18.609], [6.229, 5.268, 21.122], [6.559, 3.52, 22.938], [1.307, 7.014, 22.938], [7.586, 0.029, 18.974], [8.999, 3.519, 22.878], [9.508, 8.467, 15.473], [3.7, 5.263, 20.936], [5.968, 3.358, 16.827], [0.982, 1.768, 21.127], [6.56, 7.019, 22.936], [10.369, 9.094, 13.645], [10.406, 1.11, 15.555], [1.364, 0.617, 15.329], [3.727, 9.139, 16.754], [3.981, 5.32, 16.196], [4.188, 10.061, 14.126], [10.299, 1.686, 16.98], [10.424, 6.843, 14.436], [5.632, 0.043, 14.128], [10.12, 2.215, 14.495], [6.256, 10.384, 15.513], [6.725, 3.416, 15.02], [2.257, 7.462, 18.786], [2.094, 8.01, 13.754], [0.602, 7.765, 13.413]]}, "structure_after_r2SCAN": {"cell_angstrom": [10.5, 10.5, 28.0], "elements": "O O Si O Si O Si O O O O Si O Si O O Si O O O O O O Si O O O O Si O O O Si Si Si O O Si O O Si O Si O O Si Si O O Si O Si Si O Si Si O O O O O O O O O O O Si O O Si Si O O Hf Hf O O O Hf Hf O O O O Hf Hf O Hf O Hf Hf O O O O O O O Hf Hf O O O O O O O O O Hf Hf O O O Hf Hf O O Hf O Hf O O O O Hf O Hf Hf O Hf Hf O O O O O Hf O Hf O O O P O O P O O O P O O O O O P", "tags": "00001100111011010101000000110000100001011011001110101111010001100100101011122122111212212221211121221111211112211212122221222111222112221212122111111111111111", "positions_angstrom": [[2.664, 7.051, 7.274], [5.564, 3.476, 7.745], [6.219, 0.589, 6.775], [2.446, 10.055, 8.685], [4.278, 4.339, 11.523], [6.448, 0.273, 10.374], [6.163, 3.412, 6.244], [1.375, 8.033, 5.241], [8.426, 9.415, 11.397], [6.719, 6.492, 9.791], [0.399, 7.316, 11.91], [8.824, 4.387, 7.062], [4.679, 5.913, 11.48], [6.439, 2.898, 13.275], [7.292, 1.156, 7.887], [0.828, 5.339, 10.377], [5.41, 6.345, 5.751], [4.142, 7.297, 9.491], [6.736, 7.254, 5.442], [0.286, 9.853, 10.164], [0.376, 8.959, 7.492], [8.032, 5.595, 7.742], [9.531, 3.603, 8.303], [0.558, 3.048, 8.325], [3.46, 4.846, 8.323], [6.916, 9.828, 6.04], [5.376, 3.862, 12.603], [7.021, 2.874, 10.102], [0.179, 8.973, 5.894], [4.008, 6.889, 5.057], [3.392, 2.081, 8.345], [5.607, 4.732, 5.427], [1.227, 3.949, 11.079], [7.649, 8.38, 6.232], [3.836, 6.4, 8.2], [9.908, 4.815, 5.922], [5.872, 1.86, 5.778], [9.515, 0.048, 10.856], [5.21, 6.528, 7.35], [1.352, 7.713, 9.519], [9.572, 2.428, 12.748], [7.77, 8.082, 7.843], [5.368, 7.001, 10.508], [9.3, 6.938, 9.734], [9.162, 8.438, 5.595], [3.307, 0.58, 7.723], [7.956, 6.785, 8.799], [9.918, 0.969, 12.157], [0.03, 3.555, 12.114], [0.934, 4.253, 5.816], [2.658, 4.125, 11.863], [4.21, 3.451, 8.609], [7.335, 1.491, 9.515], [5.52, 1.51, 13.269], [1.106, 9.202, 8.911], [6.8, 9.613, 11.4], [0.987, 2.714, 5.195], [4.451, 3.496, 10.193], [1.383, 4.032, 7.346], [1.86, 5.415, 5.183], [4.829, 0.07, 7.471], [1.18, 2.916, 9.825], [8.889, 1.0, 9.77], [2.594, 0.757, 6.268], [7.766, 3.491, 6.263], [7.98, 2.723, 12.795], [0.278, 0.039, 5.387], [2.464, 6.873, 5.654], [5.824, 8.347, 11.252], [0.528, 1.597, 7.576], [0.294, 6.828, 10.32], [1.073, 1.298, 6.046], [4.682, 6.757, 15.398], [4.474, 7.155, 19.062], [7.464, 4.934, 18.911], [2.21, 9.009, 22.266], [0.74, 9.012, 20.873], [2.449, 5.956, 16.466], [8.71, 9.02, 20.666], [2.212, 2.007, 22.266], [0.536, 9.055, 18.187], [10.013, 10.704, 19.088], [7.667, 7.721, 15.468], [1.064, 0.26, 22.687], [4.454, 1.988, 17.142], [2.211, 5.505, 22.264], [10.128, 3.758, 21.151], [2.557, 3.744, 18.667], [7.465, 5.511, 22.25], [3.509, 7.258, 22.636], [4.874, 7.26, 21.161], [3.071, 1.81, 18.592], [3.508, 0.258, 22.641], [9.878, 7.641, 19.098], [4.053, 4.273, 15.234], [0.82, 8.76, 16.209], [8.711, 2.01, 20.668], [9.286, 0.189, 15.049], [0.743, 5.508, 20.868], [4.872, 0.259, 21.163], [2.95, 5.774, 18.576], [5.987, 8.894, 17.605], [2.109, 10.518, 18.499], [7.215, 6.934, 18.603], [3.456, 9.013, 20.68], [7.153, 2.137, 17.204], [4.575, 5.312, 17.332], [5.852, 3.83, 19.048], [4.63, 0.296, 19.016], [5.986, 9.01, 20.867], [4.875, 3.758, 21.16], [2.33, 9.463, 14.91], [9.092, 3.688, 18.896], [5.988, 2.007, 20.874], [7.099, 5.095, 16.915], [10.13, 7.26, 21.149], [7.991, 8.772, 18.773], [8.761, 7.263, 22.619], [6.318, 0.257, 22.685], [7.463, 9.011, 22.252], [8.714, 5.511, 20.666], [6.341, 7.05, 16.629], [1.064, 3.76, 22.687], [8.76, 0.262, 22.629], [3.46, 2.006, 20.68], [6.497, 9.822, 13.064], [3.714, 8.958, 18.439], [9.103, 9.122, 17.215], [7.466, 2.008, 22.256], [10.126, 0.262, 21.153], [3.508, 3.755, 22.636], [5.936, 0.484, 17.332], [8.813, 1.755, 18.365], [5.988, 5.511, 20.866], [6.319, 3.763, 22.682], [1.067, 7.257, 22.682], [7.399, 0.242, 18.754], [8.759, 3.761, 22.622], [9.439, 8.667, 15.253], [3.46, 5.505, 20.68], [5.747, 3.568, 16.55], [0.742, 2.01, 20.871], [6.32, 7.261, 22.68], [10.855, 9.197, 13.616], [10.34, 1.265, 15.334], [1.294, 0.759, 15.197], [3.49, 9.308, 16.513], [3.818, 5.588, 15.919], [4.047, 10.106, 13.882], [10.124, 1.778, 16.775], [10.222, 6.973, 14.283], [5.486, 0.118, 13.9], [10.094, 2.422, 14.348], [6.017, 10.649, 15.336], [6.543, 3.27, 14.839], [2.055, 7.67, 18.572], [2.173, 7.665, 13.79], [0.697, 7.698, 13.346]]}, "run_times": ["melt and quench of 2 cells with the learned potential PET-MAD, 64 runs (158 atoms): 2,179 to 6,415 s each on 4 vCPUs (AMD EPYC, Intel Xeon).", "r²SCAN relaxation, 128 runs (158 atoms): 103 to 735 s each on 16 vCPUs (AMD EPYC, Intel Xeon).", "HSE06 single point, 4 runs (158 atoms): 361 to 470 s each on 16 vCPUs (AMD EPYC)."]}